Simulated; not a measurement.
{"title": "A matched pair for the selective deposition of Ru: Ru(tmm)(CO)₃, with AcOH as the inhibitor, on TiN(100) and on SiO₂", "precursor": "Ru(tmm)(CO)₃ [tricarbonyl(trimethylenemethane)ruthenium]", "inhibitor": "AcOH [acetic acid]", "co-reactant": "H₂ [hydrogen]", "series": ["Selective deposition: Ru(tmm)(CO)₃ [tricarbonyl(trimethylenemethane)ruthenium], after AcOH [acetic acid], on two surfaces. The first is each member in turn, and the second is amorphous SiO₂ with 4.1 OH per nm²", "Selective deposition: each precursor, after AcOH [acetic acid], on two surfaces. The first is bare TiN(100), and the second is amorphous SiO₂ with 4.1 OH per nm²", "Selective deposition: Ru(tmm)(CO)₃ [tricarbonyl(trimethylenemethane)ruthenium], after each inhibitor, on two surfaces. The first is bare TiN(100), and the second is amorphous SiO₂ with 4.1 OH per nm²"], "method": "Plane-wave PAW DFT, on periodic slabs. Learned potentials quenched any glass and proposed the poses and paths, and r²SCAN+rVV10 refined the lowest, so it gives the structures, bond lengths and charges. The other functionals' energies are single points on those structures, with hybrids only where the slab has a gap. A lower pose or path may exist, and only a few sorts of first reaction were searched. On a layer those were up to three sorts at what is left of the surface, and one attack on the inhibitor.", "known_errors": "Such calculations failed our test of whether they predict a measured selectivity. A kinetic rule, which we fixed beforehand, turned their energies into a call of growth on one surface, on the other, or with no selectivity. It was right for 22 of 50 published cases (44%), where always saying “no selectivity” is right for 25. Of the 25 selective cases it got 6 and had 3 backwards, and it called 9 of the other 25 selective. Where all the functionals agreed it was right for 19 of 38. On 24 further cases it got 11, as does that same guess. This tests the slabs, the energies and that rule together, and says nothing of any one energy's accuracy. The simpler comparisons of rates that are given here weren't tested themselves, and neither they nor the methods' agreement should be read as a forecast of whether or where a film grows. Each surface is one small, ideal patch, which is taken to stay as it is. A rate is that of the most reactive site that was found, however scarce, so a face with few such sites can seem as reactive as one with many. Steps, grain boundaries, dirt, later reactions, the precursor's decomposition in the gas and the growth of nuclei are left out, so a ratio of first steps' rates isn't a film's selectivity. This method's transition states missed our check against measurements: r²SCAN+rVV10 put 18 of 19, mostly of small molecules on silicon and metals, lower against the gas than experiments do, and was off by 0.38 eV on average (76% of their mean size, or 3.7 decades in a rate at 250 °C), and rev-vdW-DF2 by 0.30 eV (59%). A second check judged r²SCAN+rVV10's mean errors by pass marks that we fixed beforehand. Its measurements are mostly of small molecules, and its desorptions mostly of weakly bound ones, near 200 K. The 55 free-energy barriers to desorption from metals were 22% off, mostly too high, which passes, but is no better than guessing one value for all (rev-vdW-DF2 was 30% off, mostly too low, and misses). Without Au and Ag r²SCAN+rVV10's error is 32%, which would miss. The 31 on bare oxides and graphite were 18% off, which passes (rev-vdW-DF2 was 29% off, and misses). The 20 prefactors of desorption were 1.5 decades off, mostly too high, which only just passes, but is no better than guessing one value for all. The 16 free-energy barriers to a first reaction on metals were 26% off, mostly too low, which misses (rev-vdW-DF2 was 26% off, mostly too low, and misses). The 14 free-energy barriers to a layer's decomposition on metals were 51% off, mostly too high, which misses, and is no better than guessing one value for all (rev-vdW-DF2 was 50% off, and misses). The worst was four times too high, in a perfect layer that left its fragments no free site, and 3 more layers gave no value. The 10 chances that a precursor reacts at a collision were 4.2 decades off, too high in 8, which misses, and is no better than guessing one value for all (rev-vdW-DF2 was 4.0 decades off, too high in 8, and misses). About half of those references are our estimates from the dose that saturates a face, whereas the calculation is for its best site. The 12 chances that H₂ or CH₄ reacts at a collision with a metal were 1.6 decades off, too high in 12, which passes (rev-vdW-DF2 was 1.0 decades off, too high in 10, and passes). The 43 full layers' densities were 27% off, which misses. On metals the outcome was right for 42 of 43 molecules that react on heating, and 18 of 27 that leave whole, which misses. Another 5 of its slowest cases hadn't ended. No rate was checked for a precursor of Mo, Ru or Hf, on a native oxide, or for any precursor on a layer. The SiO₂ slab isn't in its lowest form. The values here count from the slab as it was prepared, unless they say otherwise.", "definitions": "Energies are electronic ones, in eV, with no zero-point term. A binding energy, a top and a reaction energy count from the surface and the molecule apart, and are negative where they lie lower. A reaction's top is its highest saddle, or what stands in for one, and its products may lie higher still. Its barrier is that top above the whole molecule's bound state, as it's given. No barrier was searched between that state and the gas or a path's start, so the desorption barrier is taken as the binding's size. A reaction's values are those of the site where its path was followed, and its product may lie lower at another. A table of the fastest reaction's rates takes each method's own fastest at each temperature. But on a layer each reaction's way in from the gas was followed too, and gives the top where it's the harder step. A layer's loss counts from the intact layer, with any co-reactant apart. It's that of one of the better-held molecules, so a weaker one may go sooner, and the last ones later. A method that has no value for it is given r²SCAN+rVV10's in the fates. Those and the uptakes are a freshly dosed layer's, before any co-reactant. A star marks what is bound to the surface, and ·H a molecule or ligand that has taken up a hydrogen.", "rates": {"about": "Rates are by transition-state theory, from each named method's energies on r²SCAN+rVV10's structures, with a value for each temperature. The spread is the range of the methods' logarithms. rev-vdW-DF2 and optB88-vdW are close kin, so their agreement shows little. Gases are ideal, with their translation, rigid rotation, symmetry number and spin. Calculated vibrations are r²SCAN+rVV10's harmonic ones, of the whole molecule and of the surface's light atoms that it engages. A small imaginary one counts as real, and any under 50 cm⁻¹ is raised to that. Estimated vibrations come from a rule of ours, which turns a gas's rigid motions into soft vibrations and is fitted to calculated ones, so their prefactors are only typical ones. On 919 calculated states, most of them outside that fit, it misses the free energy's thermal part by 12% on average (about 13-fold in a rate at 280 °C), and by far more with bulky ligands, so it's shifted to match a like calculated state where there is one. For a bulky precursor that is bonded or reacting on an insulator's layer, that shift instead comes from fits of ours to how tightly its structure is held, made on about 4,000 calculated states. With each face left out in turn, they miss those states' thermal part by 5% on average (about threefold in a rate at 250 °C). They're less sure in the most crowded states, and at a top that is no saddle. On a conductor's layer the same fits are used, and are less sure, since they were made on insulators. They're corrected there by half of their mean miss on the clean face, for that precursor or else for others. Every site is taken to cover 0.2 nm², to match the calculated one, to ignore its neighbours and to trap each molecule that strikes it while it's empty. Desorption follows from that by detailed balance. “At once” marks a constant over kT/h, about 10¹³ s⁻¹, where this theory fails and no spread is given. A reaction's rate is how fast an unreacted site is converted for good, if that were its only reaction. A product can fall back until its by-product leaves, or until a further step uses it up, which is assumed to take a second. Only the time that a site spends unreacted is counted, so a rate can exceed that step's. A layer's group that leaves as a molecule counts as lost only once it's in the gas. An H atom that splits off an arriving molecule on a metal is assumed not to return. The rate includes the wait for a molecule, so it can't exceed the collisions, and methods that all reach that limit may still differ on the barrier. Tunnelling, other conformers and a weakly bound molecule's free gliding are left out, so the spread isn't the whole error. These are single steps on an ideal face, and not rates of growth.", "celsius": [150, 250, 350], "pressures_Pa": {"precursor": 10, "inhibitor": 100, "co-reactant": 100}}, "surfaces": {"TiN(100)": {"is": "bare TiN(100)", "work_function_eV": {"r²SCAN+rVV10": 2.79}}, "SiO₂": {"is": "amorphous SiO₂ with 4.1 OH per nm²", "note": "This is one patch of 1.5 nm² of one glass, whose sites differ from each other and from other patches'. It has strained small rings, and hollows about 5 Å deep.", "its_form_here": "These are the values of another form of the surface, 0.02 eV below the prepared one in r²SCAN+rVV10, to which it relaxed once a molecule was taken off.", "slab's_band_edges_from_the_vacuum_eV": {"r²SCAN+rVV10": {"highest_filled": -7.92, "lowest_empty": -1.73}, "HSE06-D3(BJ)": {"highest_filled": -8.86, "lowest_empty": -1.55}}}}, "precursor_on_the_clean_surfaces": {"TiN(100)": {"whole_molecule": {"held_by": "2 bonds between its C and the face's Ti and 3 bonds between its O and the face's Ti", "shortest_distances_Å": {"its C to the face's Ti": 2.13, "its O to the face's Ti": 2.13}, "its_most_stretched_bond": "C–O, by 8%", "bader_charge_of_the_bound_molecule_e": -1.15, "binding_energy_eV": {"r²SCAN+rVV10": -1.53, "rev-vdW-DF2": -1.04, "optB88-vdW": -1.26, "spread": "0.49 eV (32%)"}, "vibrations": "calculated", "desorption": {"log10_prefactor_per_second_at_250_C": 19.3, "log10_rate_constant_per_second": {"r²SCAN+rVV10": [1.7, 5.1, 7.4], "rev-vdW-DF2": [7.6, 9.9, 11.4], "optB88-vdW": [5.0, 7.8, 9.6], "spread": [5.9, 4.8, 4.0]}}}, "fastest_reaction_by_r²SCAN+rVV10_at_250_C": {"equation": "Ru(tmm)(CO)₃ → Ru(tmm)(CO)₂* + CO*", "doubts": ["Some of these results are doubtful; see the notes after them."], "sort": "scission of its Ru–CO bond", "lengths_at_its_top_Å": {"Ru–C, parting": 2.74}, "bader_charge_of_the_gas's_atoms_at_its_end_e": -1.15, "reaction_energy_eV": {"r²SCAN+rVV10": -1.75, "rev-vdW-DF2": -1.32, "optB88-vdW": -1.57, "spread": "0.43 eV (25%)"}, "vibrations": "calculated", "log10_prefactor_per_second_at_250_C": 13.1, "notes_on_the_results": {"doubts": ["By r²SCAN+rVV10 at 250 °C its product mostly falls back, so its rate rests on the assumed further step, and would be higher if that is quicker, as when its parts move apart on the metal or one of them desorbs.", "Its reaction energy is that of a lower form of the product, to which no way was calculated."]}}, "other_reactions": [{"equation": "Ru(tmm)(CO)₃ → RuC₇H₆O₃*, with new covalent bonds", "r²SCAN+rVV10": {"reaction_energy_eV": -1.32}, "notes_on_the_results": {"doubts": ["At 250 °C its product mostly falls back."]}}, {"equation": "Ru(tmm)(CO)₃ → C₇H₅O₃Ru* + H*, by C–H scission, with the H going to the face's N", "r²SCAN+rVV10": {"reaction_energy_eV": 0.11}, "notes_on_the_results": {"doubts": ["At 250 °C its product mostly falls back."]}}]}, "SiO₂": {"cell": "1.45 nm², 101 atoms before the gas, 1×1 k-points and 540 eV", "whole_molecule": {"held_by": "1 hydrogen bond between its O and the face's H", "shortest_distances_Å": {"its O to the face's H": 2.04}, "bader_charge_of_the_bound_molecule_e": 0.04, "binding_energy_eV": {"r²SCAN+rVV10": -0.86, "rev-vdW-DF2": -0.73, "optB88-vdW": -1.06, "HSE06-D3(BJ)": -0.93, "ωB97M-V": -0.89, "spread": "0.33 eV (38%)"}, "vibrations": "calculated", "desorption": {"log10_prefactor_per_second_at_250_C": 17.6, "log10_rate_constant_per_second": {"r²SCAN+rVV10": [8.8, 10.5, 11.6], "rev-vdW-DF2": [10.3, 12.7], "optB88-vdW": [6.3, 8.5, 9.9], "HSE06-D3(BJ)": [7.9, 9.8, 11.0], "ωB97M-V": [8.4, 10.2, 11.4]}}}, "fastest_reaction_by_r²SCAN+rVV10_at_250_C": {"equation": "O–H* + Ru(tmm)(CO)₃ → O–Ru(CO)₃(tmm·H)*", "doubts": ["Some of these results are doubtful; see the notes after them."], "sort": "addition of the face's O–H to its tmm ligand and its Ru", "lengths_at_its_top_Å": {"O–H, parting": 1.51, "H–C, forming": 1.3, "Ru–O, forming": 3.41}, "bader_charge_of_the_gas's_atoms_at_its_end_e": 0.73, "reaction_energy_eV": {"r²SCAN+rVV10": -1.23, "rev-vdW-DF2": -1.05, "optB88-vdW": -1.39, "HSE06-D3(BJ)": -1.19, "ωB97M-V": -1.33, "spread": "0.34 eV (28%)"}, "vibrations": "calculated", "log10_prefactor_per_second_at_250_C": 12.0, "notes_on_the_results": {"doubts": ["By r²SCAN+rVV10 at 250 °C its product mostly falls back, so its rate rests on the assumed further step, and would be higher if that is quicker.", "Its reaction energy is that of a lower form of the product, to which no way was calculated."]}}, "other_reactions": [{"equation": "Ru(tmm)(CO)₃ → Ru(tmm)(CO)₂* + CO", "doubts": ["Some of these results are doubtful; see the notes after them."], "r²SCAN+rVV10": {"reaction_energy_with_the_by_product_in_the_gas_eV": 0.93}, "notes_on_the_results": {"doubts": ["Its saddle is very loose, or another motion's."]}}]}}, "inhibitor_on_the_clean_surfaces": {"TiN(100)": {"doubts": ["Some of these results are doubtful; see the notes after them."], "whole_molecule": {"held_by": "1 bond between its O and the face's Ti and 1 hydrogen bond between its H and the face's N", "shortest_distances_Å": {"its O to the face's Ti": 2.17, "its H to the face's N": 1.56}, "its_most_stretched_bond": "O–H, by 9%", "bader_charge_of_the_bound_molecule_e": -0.11, "binding_energy_eV": {"r²SCAN+rVV10": -1.21, "rev-vdW-DF2": -1.04, "optB88-vdW": -1.12, "spread": "0.17 eV (14%)"}, "vibrations": "calculated", "desorption": {"log10_prefactor_per_second_at_250_C": 17.2, "log10_rate_constant_per_second": {"r²SCAN+rVV10": [3.3, 5.9, 7.7], "rev-vdW-DF2": [5.2, 7.5, 9.1], "optB88-vdW": [4.4, 6.8, 8.5], "spread": [1.9, 1.6, 1.4]}}}, "fastest_reaction_by_r²SCAN+rVV10_at_250_C": {"equation": "AcOH → OAc* + H*, by O–H scission, with the H going to the face's N", "sort": "scission of its O–H bond at the face's N", "lengths_at_its_top_Å": {"O–H, parting": 1.17, "H–N, forming": 1.35}, "bader_charge_of_the_gas's_atoms_at_its_end_e": -0.4, "reaction_energy_eV": {"r²SCAN+rVV10": -1.87, "rev-vdW-DF2": -1.57, "optB88-vdW": -1.7, "spread": "0.30 eV (16%)"}, "vibrations": "calculated"}, "notes_on_the_results": {"doubts": ["The program warned of the electronic state or energy of the bound molecule (density in vacuum)."]}}, "SiO₂": {"cell": "1.45 nm², 101 atoms before the gas, 1×1 k-points and 540 eV", "whole_molecule": {"held_by": "2 hydrogen bonds between its O and the face's H and 1 hydrogen bond between its H and the face's O", "shortest_distances_Å": {"its O to the face's H": 1.74, "its H to the face's O": 1.82}, "bader_charge_of_the_bound_molecule_e": 0.03, "binding_energy_eV": {"r²SCAN+rVV10": -1.1, "rev-vdW-DF2": -1.05, "optB88-vdW": -1.18, "HSE06-D3(BJ)": -1.12, "ωB97M-V": -1.06, "spread": "0.13 eV (12%)"}, "vibrations": "calculated", "desorption": {"log10_prefactor_per_second_at_250_C": 17.8, "log10_rate_constant_per_second": {"r²SCAN+rVV10": [5.9, 8.2, 9.7], "rev-vdW-DF2": [6.5, 8.7, 10.1], "optB88-vdW": [4.9, 7.4, 9.0], "HSE06-D3(BJ)": [5.7, 8.0, 9.6], "ωB97M-V": [6.4, 8.6, 10.0], "spread": [1.6, 1.3, 1.1]}}}, "fastest_reaction_by_r²SCAN+rVV10_at_250_C": {"equation": "OH* + AcOH → OAc* + H₂O", "sort": "condensation of its O–H with the face's O–H group", "lengths_at_its_top_Å": {"O–H, parting": 1.17, "Si–O, parting": 1.78, "H–O, forming": 1.22, "Si–O, forming": 1.84}, "reaction_energy_with_the_by_product_in_the_gas_eV": {"r²SCAN+rVV10": 0.02, "rev-vdW-DF2": 0.08, "optB88-vdW": -0.01, "HSE06-D3(BJ)": 0.03, "ωB97M-V": -0.02, "spread": "0.10 eV"}, "the_same_with_the_product_settled_to_a_lower_form_which_the_rates_do_not_use_eV": {"r²SCAN+rVV10": -0.14, "rev-vdW-DF2": -0.14, "optB88-vdW": -0.2, "HSE06-D3(BJ)": -0.17, "ωB97M-V": -0.16, "spread": "0.06 eV (43%)"}, "desorption_barrier_of_the_by_product_eV": {"r²SCAN+rVV10": 0.55, "rev-vdW-DF2": 0.53, "optB88-vdW": 0.59, "HSE06-D3(BJ)": 0.54, "ωB97M-V": 0.48, "spread": "0.11 eV (20%)"}, "vibrations": "calculated", "log10_prefactor_per_second_at_250_C": 12.2}, "other_reactions": [{"equation": "AcOH → OAc* + H*, by O–H scission, opening one of the face's Si–O bonds", "doubts": ["Its top is the highest structure on the lowest way through all that DFT's search calculated, and may be no true saddle.", "Some of these results are doubtful; see the notes after them."], "r²SCAN+rVV10": {"reaction_energy_eV": -0.92}, "notes_on_the_results": {"doubts": ["At 250 °C its product mostly falls back.", "Its top has no imaginary vibration among the atoms that were moved, so it's very flat, or needs more of the face to move."]}}]}}, "inhibitor_layers": {"TiN(100)": {"form": "a layer of C₂H₃O₂ from AcOH, held by O–Ti bonds (AcOH → C₂H₃O₂* + ½ H₂)", "molecules_in_the_cell": 10, "molecules_per_nm2": 5.6, "height_Å": 4.5, "bonds_to_the_face": {"O–Ti": {"for_each_molecule": 2.0, "mean_Å": 2.05}}, "share_of_the_face_hidden_from_above": 0.87, "widest_opening_from_above_Å": 1.7, "widest_opening_with_one_missing_Å": 4.1, "energy_of_adding_the_first_eV": {"r²SCAN+rVV10": -2.52, "rev-vdW-DF2": -2.22, "optB88-vdW": -2.38, "spread": "0.30 eV (12%)"}, "loss_by_heat": {"equation": "C₂H₃O₂* → C₂H₃O* + O*", "doubts": ["An acid's layer on a metal may also decompose by C–H scission, which wasn't searched, and so may go far sooner than this.", "Some of these results are doubtful; see the notes after them."], "reaction_energy_eV": {"r²SCAN+rVV10": 1.97, "rev-vdW-DF2": 2.08, "optB88-vdW": 1.93, "spread": "0.15 eV (8%)"}, "vibrations": "calculated and estimated", "log10_rate_of_crossing_its_top_per_molecule_per_second": {"r²SCAN+rVV10": [-13.0, -7.9, -4.5], "rev-vdW-DF2": [-13.8, -8.6, -5.1], "optB88-vdW": [-12.5, -7.6, -4.2], "spread": [1.3, 1.0, 0.9]}, "notes_on_the_results": {"doubts": ["By r²SCAN+rVV10 at 250 °C its product mostly falls back, so its rate of crossing is an upper limit on its decomposing by this path.", "In C₂H₃O₂* → C₂H₃O* + O* nothing was followed to the gas. Its products lie where the path ended, which may be far above their lowest places. So the molecule may decompose nearly as fast as it crosses that top."]}}, "loss_by_H₂": {"equation": "C₂H₃O₂* + H₂ → AcOH + H*", "doubts": ["Some of these results are doubtful; see the notes after them."], "note": "In r²SCAN+rVV10 its top is crossed far faster than this, and the rate is set by the escape of what leaves.", "reaction_energy_with_the_by_product_adsorbed_eV": {"r²SCAN+rVV10": 1.04, "rev-vdW-DF2": 1.06, "optB88-vdW": 1.09, "spread": "0.05 eV (5%)"}, "reaction_energy_with_the_by_product_in_the_gas_eV": {"r²SCAN+rVV10": 2.88, "rev-vdW-DF2": 2.73, "optB88-vdW": 2.93, "spread": "0.20 eV (7%)"}, "vibrations": "calculated", "log10_rate_per_molecule_per_second": {"r²SCAN+rVV10": [-26.1, -19.5, -15.0], "rev-vdW-DF2": [-24.4, -18.1, -13.8], "optB88-vdW": [-26.7, -20.0, -15.4], "spread": [2.3, 1.9, 1.6]}, "notes_on_the_results": {"doubts": ["Another proposed path, which might be lower, came to nothing in DFT.", "Its saddle is very loose, or another motion's."]}}}, "SiO₂": {"form": "a layer of C₂H₃O₂ from AcOH, held by O–Si bonds, in place of some of the face's OH (AcOH + OH* → C₂H₃O₂* + H₂O)", "molecules_in_the_cell": 5, "molecules_per_nm2": 3.4, "height_Å": 2.2, "bonds_to_the_face": {"O–Si": {"for_each_molecule": 1.0, "mean_Å": 1.65}}, "hydrogen_bonds": {"the face's O–H to its O": {"for_each_molecule": 0.2, "mean_Å": 1.73}}, "share_of_the_face_hidden_from_above": 0.6, "widest_opening_from_above_Å": 4.5, "widest_opening_with_one_missing_Å": 7.0, "face's_protons_left_in_the_cell": {"O–H": 1}, "energy_of_adding_the_first_eV": {"r²SCAN+rVV10": -0.14, "rev-vdW-DF2": -0.14, "optB88-vdW": -0.2, "HSE06-D3(BJ)": -0.17, "ωB97M-V": -0.16, "spread": "0.06 eV (43%)"}, "loss_by_heat": {"equation": "C₂H₃O₂* + H* → AcOH", "doubts": ["Some of these results are doubtful; see the notes after them."], "reaction_energy_with_the_by_product_in_the_gas_eV": {"r²SCAN+rVV10": 1.58, "rev-vdW-DF2": 1.35, "optB88-vdW": 1.54, "HSE06-D3(BJ)": 1.57, "ωB97M-V": 1.6, "spread": "0.25 eV (16%)"}, "vibrations": "calculated", "log10_rate_per_molecule_per_second": {"r²SCAN+rVV10": [0.2, 3.3, 5.2], "rev-vdW-DF2": [2.6, 4.8, 6.3], "optB88-vdW": [0.8, 3.9, 5.8], "HSE06-D3(BJ)": [0.0, 2.8, 4.6], "ωB97M-V": [0.0, 3.3, 5.2], "spread": [2.6, 2.0, 1.7]}, "notes_on_the_results": {"doubts": ["The step C₂H₃O₂* + H* → AcOH uses up a cell's 1 remaining acidic H, so by itself it can take at most 1 of its 5 molecules, and only thins the layer.", "The layer is crowded, in that its weakest molecule gains 0.3 eV less than a lone one in r²SCAN+rVV10. Any one molecule's loss can relieve that, so a fast loss may only thin the layer."]}}, "loss_by_H₂": {"equation": "C₂H₃O₂* + H₂ → AcOH + H*", "doubts": ["Some of these results are doubtful; see the notes after them."], "reaction_energy_with_the_by_product_in_the_gas_eV": {"r²SCAN+rVV10": 1.15, "rev-vdW-DF2": 1.04, "optB88-vdW": 1.22, "HSE06-D3(BJ)": 1.04, "ωB97M-V": 1.14, "spread": "0.18 eV (16%)"}, "vibrations": "calculated", "log10_rate_per_molecule_per_second": {"r²SCAN+rVV10": [-16.6, -12.8, -10.3], "rev-vdW-DF2": [-16.5, -12.8, -10.2], "optB88-vdW": [-17.3, -13.4, -10.8], "HSE06-D3(BJ)": [-16.8, -13.0, -10.4], "ωB97M-V": [-18.7, -14.5]}, "notes_on_the_results": {"doubts": ["The layer is crowded, in that its weakest molecule gains 0.3 eV less than a lone one in r²SCAN+rVV10. Any one molecule's loss can relieve that, so a fast loss may only thin the layer."]}}}}, "precursor_on_a_full_layer": {"TiN(100)": {"cell": "1.78 nm², with 230 atoms in the slab and its layer, 2×2 k-points and a cutoff of 540 eV", "not_searched": ["The clean face's reaction Ru(tmm)(CO)₃ → C₇H₅O₃Ru* + H*, by C–H scission, with the H going to the face's N wasn't searched here.", "The clean face's reaction Ru(tmm)(CO)₃ → RuC₇H₆O₃*, with new covalent bonds wasn't searched here."], "whole_molecule": {"held_by": "no bond or hydrogen bond, going by distances", "shortest_distances_Å": {"its H to an inhibitor's H": 2.25}, "height_of_its_Ru_above_the_undisturbed_layer's_highest_heavy_atom_Å": 3.0, "bader_charge_of_the_bound_molecule_e": 0.0, "binding_energy_eV": {"r²SCAN+rVV10": -0.49, "rev-vdW-DF2": -0.39, "optB88-vdW": -0.61, "spread": "0.22 eV (45%)"}, "vibrations": "estimated", "desorption": {"log10_rate_constant_per_second": {"r²SCAN+rVV10": ["at once", "at once", "at once"], "rev-vdW-DF2": ["at once", "at once", "at once"], "optB88-vdW": [11.6, 12.8, "at once"]}}}}, "SiO₂": {"note": "These take the layer as given, though r²SCAN+rVV10 doesn't show it to stay at 150 or 250 or 350 °C.", "cell": "1.45 nm², with 126 atoms in the slab and its layer, 1×1 k-points and a cutoff of 540 eV", "whole_molecule": {"held_by": "no bond or hydrogen bond, going by distances", "shortest_distances_Å": {"its C to an inhibitor's O": 3.03}, "height_of_its_Ru_above_the_undisturbed_layer's_highest_heavy_atom_Å": 0.7, "bader_charge_of_the_bound_molecule_e": 0.01, "binding_energy_eV": {"r²SCAN+rVV10": -0.61, "rev-vdW-DF2": -0.54, "optB88-vdW": -0.8, "HSE06-D3(BJ)": -0.64, "ωB97M-V": -0.66, "spread": "0.26 eV (43%)"}, "vibrations": "estimated", "desorption": {"log10_prefactor_per_second_at_250_C": 17.6, "log10_rate_constant_per_second": {"r²SCAN+rVV10": [11.6, 12.8, "at once"], "rev-vdW-DF2": [12.5, "at once", "at once"], "optB88-vdW": [9.4, 12.0], "HSE06-D3(BJ)": [11.2, 12.4, "at once"], "ωB97M-V": [12.3, "at once"]}}}, "fastest_reaction_by_r²SCAN+rVV10_at_250_C": {"equation": "[C₂H₃O₂]* + Ru(tmm)(CO)₃ → [C₂H₃O₂]Ru(tmm)(CO)₂* + CO, where the inhibitor's group is in square brackets", "doubts": ["Some of these results are doubtful; see the notes after them."], "sort": "an attack at a lone pair of the inhibitor's O", "lengths_at_its_top_Å": {"Ru–C, parting": 2.78, "Ru–O, forming": 2.63}, "reaction_energy_with_the_by_product_in_the_gas_eV": {"r²SCAN+rVV10": 0.91, "rev-vdW-DF2": 0.96, "optB88-vdW": 0.74, "HSE06-D3(BJ)": 0.88, "ωB97M-V": 0.65, "spread": "0.31 eV (34%)"}, "desorption_barrier_of_the_by_product_eV": {"r²SCAN+rVV10": 0.15, "rev-vdW-DF2": 0.15, "optB88-vdW": 0.23, "HSE06-D3(BJ)": 0.18, "ωB97M-V": 0.17, "spread": "0.08 eV (53%)"}, "vibrations": "estimated", "log10_prefactor_per_second_at_250_C": 13.5, "notes_on_the_results": {"doubts": ["Its saddle wasn't followed down to the reactants and the products."]}}, "other_reactions": [{"equation": "O–H* + Ru(tmm)(CO)₃ → O–Ru(CO)₃(tmm·H)*", "doubts": ["Some of these results are doubtful; see the notes after them."], "notes_on_the_results": {"doubts": ["At 250 °C its product mostly falls back.", "Its saddle wasn't followed down to the reactants and the products.", "Other bonds changed too, or an inhibitor was pushed up, and the energies include that."]}}]}}, "precursor_on_a_layer_with_one_molecule_missing": {"SiO₂": {"note": "These take the layer as given, though r²SCAN+rVV10 doesn't show it to stay at 150 or 250 or 350 °C.", "cell": "1.45 nm², with 121 atoms in the slab and its layer, 1×1 k-points and a cutoff of 540 eV", "whole_molecule": {"held_by": "no bond or hydrogen bond, going by distances", "shortest_distances_Å": {"its O to an inhibitor's C": 2.84}, "height_of_its_Ru_above_the_undisturbed_layer's_highest_heavy_atom_Å": 0.1, "bader_charge_of_the_bound_molecule_e": 0.0, "binding_energy_eV": {"r²SCAN+rVV10": -0.65, "rev-vdW-DF2": -0.53, "optB88-vdW": -0.79, "HSE06-D3(BJ)": -0.65, "ωB97M-V": -0.69, "spread": "0.26 eV (40%)"}, "vibrations": "estimated", "desorption": {"log10_prefactor_per_second_at_250_C": 17.6, "log10_rate_constant_per_second": {"r²SCAN+rVV10": [11.2, 12.4, "at once"], "rev-vdW-DF2": [12.6, "at once", "at once"], "optB88-vdW": [9.5, 11.0, 12.1], "HSE06-D3(BJ)": [11.1, 12.4, "at once"], "ωB97M-V": [10.6, 12.0, 12.9], "spread": [3.1, null, null]}}}, "fastest_reaction_by_r²SCAN+rVV10_at_250_C": {"equation": "O–H* + Ru(tmm)(CO)₃ → O–Ru(CO)₃(tmm·H)*", "doubts": ["Some of these results are doubtful; see the notes after them."], "sort": "addition of the face's O–H to its tmm ligand and its Ru", "lengths_at_its_top_Å": {"O–H, parting": 1.6, "H–C, forming": 1.23, "Ru–O, forming": 2.99}, "reaction_energy_eV": {"rev-vdW-DF2": -0.29, "optB88-vdW": -0.68, "HSE06-D3(BJ)": -0.39, "ωB97M-V": -0.5}, "vibrations": "calculated and estimated", "log10_prefactor_per_second_at_250_C": 12.5, "notes_on_the_results": {"doubts": ["By r²SCAN+rVV10 at 250 °C its product mostly falls back, so its rate rests on the assumed further step, and would be higher if that is quicker."]}}, "other_reactions": [{"equation": "Ru(tmm)(CO)₃ → Ru(tmm)(CO)₂* + CO", "r²SCAN+rVV10": {"reaction_energy_with_the_by_product_in_the_gas_eV": 1.31}}, {"equation": "[C₂H₃O₂]* + Ru(tmm)(CO)₃ → [C₂H₃O₂]Ru(tmm)(CO)₂* + CO, where the inhibitor's group is in square brackets", "doubts": ["Some of these results are doubtful; see the notes after them."], "r²SCAN+rVV10": {"reaction_energy_with_the_by_product_in_the_gas_eV": 0.98}, "notes_on_the_results": {"doubts": ["Its saddle wasn't followed down to the reactants and the products."]}}]}}, "comparison": {"about": "These are calculated steps on ideal slabs, and no forecast of whether or where a film grows, even where the methods agree. A rule that we built on such steps called 22 of 50 published cases of selective deposition rightly (44%), where always saying “no selectivity” gets 25. What follows comes from the same states as the rates above. The precursor's uptake is how often an empty site gains it for at least a second. Where the bound molecule stays that long, every collision is assumed to count, less any that a calculated saddle before that state turns back. Otherwise it's the collisions times the chance of its likeliest reaction that leaves its central atom there. It has a range where a product can fall back or carry that atom off, or where the whole molecule, if it ignored its neighbours, would fill most sites but leaves within a second, as the further step that uses that state up takes a second or no time. Where r²SCAN+rVV10 has a by-product leave within that second, its calculated exit is the further step, and gives no range. By our own criterion the inhibitor stays where a lone molecule takes the layer's form within 100 s at 100 Pa, and then can't return to the gas within a second. A form that loses an H to a metal, or an acidic one to a bare metallic nitride's N or a metal's adsorbed O (whose hop to the metal is assumed), stays instead unless it's over 0.2 eV uphill in free energy, with that H adsorbed or gone as H₂ at 0.1 Pa, and always where we lack the H's energy. The layer is then taken to be complete, unless heat removes one of its molecules, or takes one over the top of a scission on a metal (other than a β hydrogen's), within a second, which may only thin it, and the precursor then has no rate. Nor has it where a form that wouldn't last crosses such a top, or loses one of two fragments other than H, sooner than it returns to the gas. Otherwise, where no form stays the surface is taken to be clean, though a few molecules may still break there, and where only another form does, whose layer wasn't calculated, the precursor has no rate. A layer is full by our own cut-off on what a further molecule gains, and a missing molecule's site is as it was before the inhibitor came. Further bonds, cross-links and reactions of a molecule's leftover ligands are left out, and only a few sorts of loss were searched. A form that has given off a by-product is assumed not to return, though on a hydroxylated oxide it might, by taking a neighbouring OH's proton.", "the_inhibitor's_fate": {"TiN(100)": {"note": "These leave out a possible way of decomposing, which wasn't searched.", "r²SCAN+rVV10": ["stays", "stays", "stays"], "rev-vdW-DF2": ["stays", "stays", "stays"], "optB88-vdW": ["stays", "stays", "stays"]}, "SiO₂": {"r²SCAN+rVV10": ["is thinned by heat", "is thinned by heat", "is thinned by heat"], "rev-vdW-DF2": ["is thinned by heat", "is thinned by heat", "is thinned by heat"], "optB88-vdW": ["is thinned by heat", "is thinned by heat", "is thinned by heat"], "HSE06-D3(BJ)": ["stays", "is thinned by heat", "is thinned by heat"], "ωB97M-V": ["is thinned by heat", "is thinned by heat", "is thinned by heat"]}}, "log10_of_the_precursor's_uptake_on_TiN(100)_over_that_on_SiO₂": {"without the inhibitor": {"r²SCAN+rVV10": [7.6, "6.8 to 8.0", "3.2 to 9.5"], "rev-vdW-DF2": ["5.3 to 7.1", "2.6 to 7.3", "0.3 to 8.0"], "optB88-vdW": [4.2, "1.8 to 5.7", "-0.4 to 6.8"], "spread": [3.4, 5.0, 3.6]}}, "at_250_C": {"the inhibitor": "By r²SCAN+rVV10, on TiN(100) the inhibitor stays, and on SiO₂ it is thinned by heat. On TiN(100) the layer's form lasts only if the H that it loses is carried off. On TiN(100) the layer may decompose far sooner than calculated, by a scission that wasn't searched. On SiO₂ heat removes a better-held molecule of the layer in about 10^-3 s (C₂H₃O₂* + H* → AcOH, +1.6 eV), but that uses up the acidic H, and so only thins it. What that leaves can differ from the calculated gap.", "without the inhibitor": "By r²SCAN+rVV10, on TiN(100) the precursor is taken up by reacting (Ru(tmm)(CO)₃ → Ru(tmm)(CO)₂* + CO*), at about 10^3 s⁻¹, or at about 10^4 s⁻¹ if the product of another path (Ru(tmm)(CO)₃ → RuC₇H₆O₃*, with new covalent bonds), which can fall back, is used up at once. On SiO₂ the precursor is taken up by reacting (O–H* + Ru(tmm)(CO)₃ → O–Ru(CO)₃(tmm·H)*), at about 10^-4 s⁻¹. Its calculated uptake is at least tenfold faster on TiN(100) by all 3 methods."}}}